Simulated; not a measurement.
{"formula": "Sr4Mn3O10", "space_group": "I4/mmm", "property": "refractive index and optical absorption", "method": {"name": "r²SCAN+U by independent particles, moved to HSE06's gap, without excitons, local fields, phonons or spin–orbit coupling", "program": "dft", "known_error": "We have no test on magnets, and in our tests on 54 other crystals with direct gaps over 1.2 eV, it missed the refractive index measured below the gap by 3% on average."}, "notes": ["The onsets share the error of HSE06's gap. In our tests on 44 magnetic insulators of 3d metals, HSE06 missed the measured gap, mostly an edge of absorption, by 0.7 eV on average, and was usually too wide.", "The remaining notes are on the crystal's structure and ground state.", "In our tests on oxides, the gap in r²SCAN with a U missed measured ones by 0.5 eV on average, and was about as often too wide as too narrow.", "r²SCAN+U can choose the wrong magnetic order, or give one to a crystal that really has none."], "caution": "Some of these results are doubtful; see the notes after them.", "structure": {"cell": {"a": 3.797, "c": 27.673}, "sites": [["Sr", "4e", 0, 0, 0.2984], ["Sr", "4e", 0, 0, 0.4321], ["Mn", "2a", 0, 0, 0], ["Mn", "4e", 0, 0, 0.1389], ["O", "4c", 0, 0.5, 0], ["O", "4e", 0, 0, 0.0688], ["O", "4e", 0, 0, 0.2076], ["O", "8g", 0, 0.5, 0.1383]], "relaxed_in": "r²SCAN+U (U = 1.7 eV on Mn)", "starting_structure": "a calculated one from the Alexandria database"}, "values": {"refractive_index_at_long_wavelengths": 2.42, "electronic_permittivity": 5.87, "refractive_index_at_589_nm": 2.7, "refractive_index_at_589_nm_by_polarisation": {"across c": 2.73, "along c": 2.62}, "birefringence_at_long_wavelengths": 0.011, "birefringence_at_589_nm": 0.11, "abbe_number": null, "onset_of_direct_absorption_at_1_per_μm_eV": 2.37, "onset_above_band_gap_eV": 0.43, "onset_of_direct_absorption_at_10_per_μm_eV": 2.67, "direct_absorption_at_589_nm_per_μm": 0, "efficiency_of_an_ideal_solar_cell_0.5_μm_thick_by_direct_absorption_percent": 11.6}, "ground_state": {"method": "r²SCAN+U", "program": "dft", "energy_above_hull_meV_per_atom": 20, "magnetic_order": "antiferromagnetic"}, "notes_on_the_results": {"notes": ["Every transition is moved up by 1.12 eV, which makes the least direct gap 1.94 eV, as in HSE06. That is also its band gap.", "The transition across r²SCAN+U's least direct gap is forbidden or nearly so: its Kane energy 2|p|²/m is under 0.01 eV. The first transition at that point whose mean Kane energy is 1 eV or more lies 0.62 eV higher.", "Direct absorption that is under 1 per μm, but can still matter in a thick piece, begins at the least direct gap of 1.94 eV.", "Some polarisation reaches 1 per μm at 2.36 eV, and at 2.80 eV all of them do, a spread of 0.44 eV. By axis, it is first reached at 2.36 eV across c and 2.80 eV along c.", "Up to 9 eV, the mean ε₂, smoothed by 0.1 eV, has peaks of 6.4 at 3.5 eV, 7.9 at 5.4 eV and 5.9 at 6.4 eV.", "The mean index rises by 0.4782 from 656 to 486 nm, for an Abbe number of 3.6, which doesn't count, since the crystal absorbs at or near those wavelengths.", "Sunlight (AM1.5G) offers 16.1 mA/cm² above the band gap of 1.94 eV, of which a film 500 nm thick on a mirror, with no reflection at its front, absorbs 7.8. With only the radiative loss of a perfect absorber with that gap, a film's efficiency would be 11.6%. That is as uncertain as the absorption near the edge.", "The shift exceeds the gap that it corrects, so the strength of the absorption near the edge is uncertain. Where that absorption is strong, the index is uncertain too, even at long wavelengths. In a magnet one shift for all transitions is crude, and those within an ion's own shell, which colour many such crystals, are missing.", "The remaining notes are on the crystal's structure and ground state.", "Another structure of this formula, a measured one (COD 1519040) in space group Cmce, lies 15 meV per atom below the crystal."]}, "run_times": {"this_property": ["HSE06 single point with band energies (34 atoms, 20 k-points, bands at 5 k-points, spin-polarised): 38 s on 16 vCPUs (AMD EPYC).", "r²SCAN+U single point with independent-particle optics (34 atoms, 100 k-points, 306 bands, k·p interpolation between the k-points, spin-polarised): 2.4 min on 16 vCPUs (AMD EPYC).", "r²SCAN+U single point with independent-particle optics (34 atoms, 100 k-points, 1 k-point for the optics, 113 empty bands, spin-polarised): 60 s on 16 vCPUs (AMD EPYC).", "Together these used 64 vCPU-minutes."]}}